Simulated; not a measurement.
{"formula": "La2Te2S", "space_group": "Cmc2_1", "property": "phonon spectrum", "method": {"name": "harmonic phonons by finite displacements in r²SCAN+rVV10", "program": "The DFT code for the forces and phonopy 4.13 for the interpolation, with our own scripts for the force constants and sums", "known_error": "In our tests of r²SCAN on insulators without moments, the highest optical frequency at Γ, without any longitudinal shift, was typically 1.3% from the measured one (91 crystals) and the entropy at 298 K 1.2% (62), with nine in ten within about 6 and 4%, but one soft polar mode was 30% too low."}, "notes": ["The force constants are from frozen waves at 6 distinct wavevectors, on a superlattice that is at least 9 Å across.", "The LO–TO splitting is from Born charges and ε∞ found by perturbation theory with r²SCAN.", "The optical frequencies at Γ are without the shift of the longitudinal modes.", "On a superlattice under 10 Å across the displacements may be off by 5% or more, since it has few of the long waves on which they rest.", "The sums over the modes are given whether or not the crystal survives to each temperature, and leave out anharmonicity and thermal expansion.", "An instability between the calculated wavevectors could be missed, as could a weak one to a uniform strain.", "The Debye temperature is that of a Debye spectrum with the same mean frequency, and can lie far from the usual one, which rests on the sound waves.", "The dispersion's lines are in the reciprocal axes of the conventional cell, and run from Γ up to the wave that doubles the primitive cell. A point with * is interpolated, which is least sure for the lowest branches, and can make a real mode imaginary. At ζ = 0 the longitudinal modes have their shift for that direction. On a superlattice under 10 Å across, a low mode with * can be off by half or more, as one was in our test of HfVGe.", "Wavevectors q are in the reciprocal axes of the conventional cell. After ≡ comes the shortest equivalent one.", "The values leave out spin–orbit coupling.", "The remaining notes are on the crystal's structure and ground state.", "The gap in r²SCAN+rVV10 is typically 20 to 30% too narrow, by our tests.", "With spin–orbit coupling a gap in r²SCAN+rVV10 is usually too narrow, so it needn't be nearer the real one than the gap without."], "structure": {"cell": {"a": 4.541, "b": 17.77, "c": 8.223}, "sites": [["La", "4a", 0, 0.0514, 0], ["La", "4a", 0, 0.3228, 0.0772], ["Te", "4a", 0, 0.3023, 0.4709], ["Te", "4a", 0, 0.4501, 0.8037], ["S", "4a", 0, 0.0955, 0.6607]], "relaxed_in": "r²SCAN+rVV10", "starting_structure": "a calculated one from the Alexandria database"}, "values": {"has_imaginary_modes": false, "highest_frequency_cm-1": 291, "optical_frequencies_at_gamma_cm-1": [58, 59, 61, 63, 71, 81, 85, 89, 94, 94, 95, 102, 109, 111, 112, 115, 122, 124, 131, 133, 143, 205, 215, 253, 257, 258, 258], "highest_longitudinal_frequency_at_gamma_cm-1": 291, "frequencies_at_zone_boundary_cm-1": {"q = (1, 0, 0) ≡ (0, 1, 0)": [28, 38, 42, 44, 59, 59, 65, 73, 75, 83, 90, 90, 92, 100, 103, 105, 111, 113, 115, 123, 123, 138, 141, 151, 205, 216, 256, 258, 268, 271], "q = (1, 0, 1/2) ≡ (0, 1, 1/2)": [29, 29, 47, 47, 60, 60, 62, 62, 81, 81, 95, 95, 96, 96, 105, 105, 105, 105, 119, 119, 128, 128, 148, 148, 217, 217, 257, 257, 266, 266], "q = (0, 0, 1/2)": [32, 32, 41, 41, 52, 52, 70, 70, 75, 75, 91, 91, 94, 94, 106, 106, 106, 106, 119, 119, 141, 141, 146, 146, 221, 221, 257, 257, 261, 261], "q = (1/2, 1/2, 1/2)": [38, 38, 61, 61, 70, 70, 79, 79, 83, 83, 95, 95, 103, 103, 106, 106, 108, 108, 120, 120, 132, 132, 146, 146, 208, 208, 243, 243, 273, 273], "q = (1/2, 1/2, 0)": [46, 52, 57, 66, 67, 71, 76, 79, 81, 88, 89, 100, 101, 101, 102, 103, 108, 110, 116, 126, 129, 131, 137, 152, 204, 214, 236, 247, 271, 278]}, "dispersion_cm-1": {"(ζ, 0, 0)": {"ζ = 0": [0, 0, 0, 58, 59, 61, 63, 71, 81, 85, 89, 94, 95, 96, 102, 109, 111, 115, 122, 124, 131, 133, 143, 143, 205, 215, 253, 258, 258, 291], "ζ = 1/2*": [46, 52, 56, 66, 67, 71, 76, 78, 83, 84, 93, 97, 101, 102, 103, 103, 109, 109, 116, 124, 129, 130, 140, 151, 204, 214, 236, 247, 271, 278], "ζ = 1": [28, 38, 42, 44, 59, 59, 65, 73, 75, 83, 90, 90, 92, 100, 103, 105, 111, 113, 115, 123, 123, 138, 141, 151, 205, 216, 256, 258, 268, 271]}, "(0, ζ, 0)": {"ζ = 0": [0, 0, 0, 58, 59, 61, 63, 71, 81, 85, 89, 95, 95, 96, 104, 109, 111, 112, 121, 122, 124, 133, 142, 153, 205, 219, 257, 258, 258, 278], "ζ = 1/2*": [17, 20, 34, 52, 56, 59, 65, 72, 82, 85, 89, 93, 93, 98, 101, 107, 111, 112, 118, 123, 124, 137, 141, 152, 205, 217, 257, 258, 262, 276], "ζ = 1": [28, 38, 42, 44, 59, 59, 65, 73, 75, 83, 90, 90, 92, 100, 103, 105, 111, 113, 115, 123, 123, 138, 141, 151, 205, 216, 256, 258, 268, 271]}, "(0, 0, ζ)": {"ζ = 0": [0, 0, 0, 58, 59, 61, 63, 72, 81, 87, 89, 94, 95, 95, 102, 109, 111, 112, 115, 124, 128, 131, 143, 153, 215, 226, 253, 257, 258, 268], "ζ = 1/4*": [19, 22, 30, 53, 54, 55, 65, 66, 77, 88, 91, 93, 94, 98, 100, 106, 109, 110, 116, 121, 133, 135, 145, 151, 217, 224, 256, 257, 258, 266], "ζ = 1/2": [32, 32, 41, 41, 52, 52, 70, 70, 75, 75, 91, 91, 94, 94, 106, 106, 106, 106, 119, 119, 141, 141, 146, 146, 221, 221, 257, 257, 261, 261]}}, "density_of_states": {"bin_width_cm-1": 20, "percent_of_modes": [0, 4, 9, 13, 17, 20, 11, 5, 0, 0, 7, 1, 6, 6, 0]}, "mean_frequency_cm-1": 123, "mean_frequency_by_element_cm-1": {"La": 102, "Te": 92, "S": 228}, "debye_temperature_of_the_mean_frequency_K": 236, "widest_gap_cm-1": 51, "branch_groups": [{"branches": 24, "range_cm-1": [0, 153], "kinetic_energy_percent": {"Te": 50, "La": 48}}, {"branches": 2, "range_cm-1": [204, 226], "kinetic_energy_percent": {"S": 88}}, {"branches": 4, "range_cm-1": [236, 291], "kinetic_energy_percent": {"S": 90}}], "zero_point_energy_meV_per_atom": 22.9, "vibrational_free_energy_meV_per_atom": {"50 K": 22, "100 K": 15, "200 K": -12, "298 K": -50, "600 K": -211, "1000 K": -485}, "vibrational_entropy_J_per_K_mol_atoms": {"50 K": 7.0, "100 K": 17.8, "200 K": 32.6, "298 K": 42.0, "600 K": 59.1, "1000 K": 71.8}, "isochoric_heat_capacity_J_per_K_mol_atoms": {"50 K": 11.7, "100 K": 19.0, "200 K": 23.0, "298 K": 24.0, "600 K": 24.7, "1000 K": 24.9}, "isochoric_specific_heat_at_298_K_J_per_g_K": 0.213, "mean_on_site_force_constant_N_per_m": {"La": 101, "Te": 71, "S": 104}, "rms_displacement_along_one_axis_at_298_K_Å": {"La": 0.101, "Te": 0.108, "S": 0.1}, "rms_displacement_along_one_axis_at_0_K_Å": {"La": 0.038, "Te": 0.041, "S": 0.052}, "rms_displacement_by_axis_at_298_K_Å": {"La": {"a": 0.09, "b": 0.102, "c": 0.111}, "Te": {"a": 0.1, "b": 0.11, "c": 0.113}, "S": {"a": 0.094, "b": 0.1, "c": 0.104}}}, "ground_state": {"method": "r²SCAN+rVV10", "program": "dft", "energy_above_hull_meV_per_atom": 41, "magnetic_order": "none"}, "notes_on_the_results": {"notes": ["The zone's boundary is listed only where a wave doubles the cell. The softest mode there has 47% of its kinetic energy on La and 47% on Te, and moves the atoms mostly along c."]}, "run_times": {"this_property": ["r²SCAN+rVV10 single point (10 atoms, 80 k-points): 48 s on 4 vCPUs (Intel Xeon).", "r²SCAN+rVV10 single point, 80 runs: from 7 s (10 atoms, 80 k-points) to 73 s (20 atoms, 40 k-points) on 16 vCPUs, summing to 38 min.", "r²SCAN DFPT permittivity and Born charges with their ground state (10 atoms, 48 k-points, further k-points of its own for the field's response): 1.9 min on 4 vCPUs (Intel Xeon 6975P-C).", "phonopy, phonon spectrum and thermal properties from given force constants (10 atoms): 2 s on 4 vCPUs (Intel Xeon).", "phonopy, phonon density of states from given force constants (10 atoms): 2 s on 4 vCPUs (Intel Xeon).", "phonopy, phonon dispersion from given force constants (10 atoms): 1 s on 4 vCPUs (Intel Xeon).", "Together these used 10 vCPU-hours."]}}